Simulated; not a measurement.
{"formula": "PtAuTeO6", "space_group": "C2/c", "property": "band gap", "method": {"name": "HSE06, without phonons or spin–orbit coupling, but for the values that name the coupling", "program": "dft", "known_error": "We have no test on such magnets, and in our tests on 44 magnetic insulators of 3d metals HSE06 missed the measured gap by 0.7 eV on average."}, "notes": ["Whether the gap is direct is judged in the zone of the magnetic cell, which is twice as large as the crystal's primitive cell and folds its bands.", "That is with the moments along c, and is only an estimate, since a magnet's band edges may be other states in the two methods.", "The remaining notes are on the crystal's structure and ground state.", "r²SCAN can choose the wrong magnetic order, or give one to a crystal that really has none."], "caution": "The crystal's structure or ground state is in some doubt; see the notes after the results.", "values": {"band_gap_eV": 1.75, "gap_type": "direct", "least_direct_gap_eV": 1.75, "band_gap_with_spin_orbit_eV": 1.74, "sizes_of_the_largest_moments_within_atomic_spheres_μB": {"Au": 0.54}}, "structure": {"cell": {"a": 5.119, "b": 9.277, "c": 9.695, "beta": 94.05}, "sites": [["Pt", "4e", 0, 0.3737, 0.25], ["Au", "4a", 0, 0, 0], ["Te", "4e", 0, 0.7033, 0.25], ["O", "8f", 0.1548, 0.4595, 0.8604], ["O", "8f", 0.1891, 0.1474, 0.8648], ["O", "8f", 0.2005, 0.2214, 0.3566]], "relaxed_in": "r²SCAN", "starting_structure": "a calculated one from the Alexandria database"}, "ground_state": {"method": "r²SCAN", "program": "dft", "energy_above_hull_meV_per_atom": 57, "band_gap_eV": 0.58, "band_gap_with_spin_orbit_eV": 0.56, "magnetic_order": "antiferromagnetic", "kind_of_order_is_decided_in_this_method": false}, "notes_on_the_results": {"notes": ["The gap with spin–orbit coupling is HSE06's, less the 0.01 eV that the coupling takes from the gap in r²SCAN on this structure.", "The coupling changes the ground state's gap, and its direct gaps on average, by so little that the bands are taken not to be inverted by it.", "The remaining notes are on the crystal's structure and ground state.", "The crystal's relaxation began in space group P-31c with 18 atoms in the primitive cell, and didn't keep that symmetry.", "The magnetic order is undecided, since the states that were compared may fill their orbitals differently.", "Against the structure on which the magnetic orders were first compared, the lowest one's relaxation strains the crystal by up to 4.4% and shifts atoms by up to 0.39 Å.", "The ground state's band edges weren't searched for again with spin–orbit coupling, so its gap with that may be too wide."]}, "run_times": {"this_property": ["HSE06 single point with band energies (36 atoms, 16 k-points, bands at 7 k-points, spin-polarised): 91 s on 32 vCPUs (AMD EPYC)."]}}